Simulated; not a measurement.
{"formula": "Er2O2Se", "space_group": "P-3m1", "property": "quasiparticle band gap", "method": {"name": "G₀W₀ from r²SCAN, without phonons or spin–orbit coupling", "program": "our DFT code", "known_error": "In our tests on six semiconductors with 4f electrons in the core, G₀W₀ from r²SCAN missed the measured optical gap by up to 0.5 eV, either way."}, "notes": ["The 4f electrons of Er are held in the core, so this is the gap between the other bands, and any 4f level inside it is missed. There is no harder PAW file with that core, so every run has the usual one for Er.", "Excitons absorb light below this gap: by some tens of meV in a covalent semiconductor, by up to several tenths of an eV in an oxide, and by 1 to 4 eV where molecular ions or separate groups, such as NO₂⁻ or VO₄³⁻, hold them.", "Our DFT code gives the quasiparticle levels, and our own scripts extrapolate them in plane waves and k-points and interpolate them onto a denser mesh of k-points.", "The remaining notes are on the crystal's structure and ground state.", "Er is calculated as trivalent, with its 4f electrons held in the core, so their moment and levels are left out. Its PAW file is pslibrary's, regenerated with an added f projector that was set by agreement with VASP."], "values": {"band_gap_eV": 3.78, "gap_type": "indirect", "valence_top_at": "A", "conduction_bottom_at": "Γ", "least_direct_gap_eV": 3.86, "least_direct_gap_at": "Γ", "numerical_error_eV": 0.06, "quasiparticle_weight_at_valence_top": 0.81, "quasiparticle_weight_at_conduction_bottom": 0.84, "gap_between_the_same_states_in_r²SCAN_eV": 2.62, "gap_between_the_same_states_with_bare_exchange_eV": 9.1}, "structure": {"cell": {"a": 3.779, "c": 6.724}, "sites": [["Er", "2d", "1/3", "2/3", 0.2918], ["O", "2d", "1/3", "2/3", 0.6253], ["Se", "1a", 0, 0, 0]], "relaxed_in": "r²SCAN", "starting_structure": "a measured one from the Crystallography Open Database"}, "ground_state": {"method": "r²SCAN", "program": "our DFT code", "energy_above_hull_meV_per_atom": 0, "band_gap_eV": 2.55, "magnetic_order_without_4f_moments": "none"}, "notes_on_the_results": {"notes": ["In r²SCAN the conduction-band bottom lies elsewhere, at K. G₀W₀ puts the band there 0.20 eV above its own bottom.", "On 108 k-points, with the screening and the empty bands cut off at 100 eV, G₀W₀'s gap is an unconverged 3.49 eV. Extrapolating the mesh, from 64 and 108 points, changes that by +0.01 eV. Extrapolating the basis, by runs with harder PAW files and cutoffs of up to 400 eV on a coarser mesh, and by a remainder that is fitted to higher cutoffs in small cells, changes it by +0.27 eV. The numerical error is about ±0.06 eV, mostly from the basis.", "The remaining notes are on the crystal's structure and ground state.", "An estimate puts this formula's other structure higher. It rests on a stored DFT result in VASP's r²SCAN, shifted by a fit to the scale of our DFT code's r²SCAN. Only the shift depends on a structure that a learned potential relaxed."]}, "run_times": {"this_property": ["Our DFT code, G₀W₀@r²SCAN quasiparticle energies with their ground state, 6 runs (5 atoms): from 5 s (2×2×2 k-mesh, 214 bands, 100 eV screening cutoff) to 1.9 min (2×2×2 k-mesh, 1,535 bands, 400 eV screening cutoff) on 4 vCPUs (Intel Xeon), summing to 3.4 min.", "Our DFT code, r²SCAN single point with band energies (5 atoms, 144 k-points, bands at 23 k-points): 6 s on 4 vCPUs (Intel Xeon).", "Together these used 14 vCPU-minutes."]}}